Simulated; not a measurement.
{"material": "amorphous P₀.₈Ta₀.₂O₂.₅ on 4H-SiC", "family": "amorphous insulators on GaN and silicon carbide", "design": {"channel": "4H-SiC", "host": "P", "guest": "Ta", "share": 0.2, "nitrogen": 0}, "what": "one cell of amorphous P₀.₈Ta₀.₂O₂.₅", "formula": "Ta6O75P24", "method": "Quenched from the melt with the learned potential PET-MAD, which also gave the vibrations, and relaxed with its cell in r²SCAN (our DFT code). The gap with vibrations is from one snapshot, so its difference from the gap at rest is noisy. A gap is at Γ. It passes over one filled level for every 20 anions, and up to as many empty ones that are spread over fewer than ten atoms. The optical permittivity is from r²SCAN in VASP.", "check_against_measurements": {"summary": "Barriers for holes were compared with 18 photoemission values from three groups, mostly of simple oxides on GaN. A change of insulator within one group's values was 0.63 eV off, against 1.03 eV for predicting no change, but among the metal oxides alone it was hardly better than predicting no change. Barriers for electrons failed the same check (1.6 eV off, no better than no change), and oxynitrides, the interface's own dipole and the other properties are unchecked.", "properties": {"barrier for holes": {"bar": "missed, with an error in a change of 0.63 eV, where 0.5 was allowed and predicting no change gives 1.03", "least_change_taken_as_resolved": "0.65 eV"}}, "failed": {"barrier for electrons": "an error in a change of 1.63 eV, against a bar of 0.50 and 1.60 for predicting no change"}}, "known_limit": "Against 12 measured cases on GaN and SiC, ten of this method's conduction edges were within about 0.8 eV, as often high as low. MgO's was about 3 eV too low, and that of an oxide of Al and Ti 1.5 eV too high. So a change in the barrier for electrons between insulators was no better than predicting none.", "caveats": ["By our own rule, a cell is partly crystallised if its cations' strongest Bragg peak is over half a perfect crystal's. Glassy ones have 0.15 to 0.4 of it, and some lie between.", "The hybrid's gaps of these glasses can miss those of real films by about 2 eV either way. Silica's is 9.9 eV against a measured 8.9 (Afanas'ev and Stesmans, 2000), and MgO's barriers on GaN are 2.3 eV for holes and 0.1 for electrons, against a measured 1.2 and 2.8 (Supardan and colleagues, 2019)."], "quench_ps": 14.7, "partly_crystallised": false, "density_g_cm3": 3.137, "optical_permittivity_zz": 2.405, "gap_ev": {"r2scan": 3.823, "hse06": 4.989, "dielectric_dependent_pbe0": 7.389, "dielectric_dependent_pbe0_with_vibrations": 6.9}, "cations": {"P": {"anions_around": 4.0, "median_bond_angstrom": 1.557}, "Ta": {"anions_around": 6.0, "median_bond_angstrom": 2.004}}, "largest_force_left_ev_angstrom": 0.037, "structure_from_learned_potential": {"lattice_angstrom": [[11.942, 0.0, 0.0], [0.0, 11.942, 0.0], [0.0, 0.0, 11.942]], "sites_fractional": [["P", 0.3507, 0.0967, 0.3318], ["O", 0.1674, 0.2813, 0.7878], ["P", 0.067, 0.4407, 0.0541], ["O", 0.8457, 0.6045, 0.6167], ["P", 0.1221, 0.2408, 0.6754], ["O", 0.5524, 0.4707, 0.4356], ["O", 0.1576, 0.4042, 0.9624], ["P", 0.6417, 0.5801, 0.1554], ["O", 0.9976, 0.8637, 0.4797], ["O", 0.5454, 0.7012, 0.7802], ["Ta", 0.9247, 0.7332, 0.5379], ["O", 0.9461, 0.3347, 0.8719], ["O", 0.4338, 0.7673, 0.3174], ["O", 0.8563, 0.6957, 0.392], ["O", 0.1081, 0.4538, 0.3784], ["O", 0.7513, 0.9082, 0.2864], ["O", 0.6433, 0.7689, 0.9613], ["P", 0.202, 0.061, 0.5234], ["O", 0.7039, 0.5863, 0.86], ["O", 0.2543, 0.8222, 0.9076], ["O", 0.1959, 0.1418, 0.6299], ["P", 0.6607, 0.4849, 0.9363], ["O", 0.5708, 0.9672, 0.1788], ["P", 0.728, 0.8634, 0.6878], ["P", 0.1772, 0.4098, 0.2772], ["O", 0.1408, 0.9382, 0.04], ["Ta", 0.2285, 0.0709, 0.0759], ["O", 0.3766, 0.8659, 0.7454], ["O", 0.924, 0.8737, 0.1644], ["O", 0.6322, 0.4653, 0.6331], ["O", 0.437, 0.8466, 0.5145], ["O", 0.3452, 0.3301, 0.8911], ["O", 0.0091, 0.3254, 0.0904], ["O", 0.769, 0.9702, 0.7449], ["P", 0.2684, 0.9035, 0.8028], ["O", 0.7429, 0.7643, 0.7723], ["O", 0.9156, 0.5311, 0.2625], ["Ta", 0.7575, 0.2047, 0.2493], ["P", 0.6526, 0.4423, 0.3579], ["O", 0.5438, 0.6478, 0.5572], ["O", 0.0472, 0.6389, 0.5187], ["O", 0.7936, 0.2222, 0.7768], ["P", 0.0413, 0.9527, 0.3945], ["P", 0.0421, 0.8613, 0.7619], ["O", 0.6943, 0.3244, 0.3612], ["P", 0.9035, 0.4908, 0.6373], ["O", 0.745, 0.527, 0.3942], ["O", 0.1234, 0.2868, 0.2624], ["P", 0.2289, 0.3038, 0.9097], ["O", 0.9309, 0.0003, 0.3408], ["O", 0.249, 0.0215, 0.8274], ["O", 0.0187, 0.5057, 0.6909], ["O", 0.3697, 0.9674, 0.3563], ["O", 0.9949, 0.9777, 0.7408], ["P", 0.8279, 0.5986, 0.3117], ["O", 0.6048, 0.8743, 0.6578], ["O", 0.7104, 0.5192, 0.0579], ["O", 0.8263, 0.4163, 0.7118], ["O", 0.3596, 0.0333, 0.0338], ["O", 0.1942, 0.2025, 0.9825], ["Ta", 0.4719, 0.7732, 0.6501], ["O", 0.1678, 0.8528, 0.7258], ["O", 0.7403, 0.3859, 0.8984], ["O", 0.8256, 0.0684, 0.1779], ["P", 0.3137, 0.5557, 0.6003], ["P", 0.5483, 0.519, 0.5642], ["O", 0.4486, 0.1675, 0.3312], ["O", 0.7946, 0.8321, 0.5845], ["O", 0.6675, 0.0928, 0.3267], ["O", 0.6996, 0.2574, 0.1296], ["O", 0.9169, 0.2531, 0.2605], ["P", 0.6337, 0.9752, 0.2822], ["O", 0.1332, 0.7212, 0.0506], ["P", 0.4505, 0.8663, 0.3848], ["P", 0.0235, 0.2409, 0.1904], ["O", 0.6174, 0.4734, 0.2372], ["P", 0.1425, 0.8214, 0.9852], ["O", 0.5428, 0.6422, 0.128], ["P", 0.6506, 0.7098, 0.856], ["O", 0.0547, 0.128, 0.1506], ["O", 0.5733, 0.9199, 0.3882], ["O", 0.2238, 0.4986, 0.6694], ["Ta", 0.1069, 0.4894, 0.5387], ["O", 0.2483, 0.9538, 0.5546], ["O", 0.2977, 0.4049, 0.2896], ["Ta", 0.8735, 0.0956, 0.7052], ["O", 0.9807, 0.7736, 0.6956], ["O", 0.0764, 0.057, 0.4766], ["O", 0.2682, 0.132, 0.4357], ["O", 0.9912, 0.5259, 0.0147], ["O", 0.0421, 0.8342, 0.8897], ["O", 0.1362, 0.471, 0.1649], ["O", 0.423, 0.482, 0.5949], ["P", 0.8362, 0.3379, 0.821], ["O", 0.9351, 0.4376, 0.5247], ["O", 0.1315, 0.918, 0.3213], ["P", 0.863, 0.9564, 0.2286], ["O", 0.2572, 0.5616, 0.486], ["O", 0.5428, 0.4615, 0.9334], ["O", 0.3455, 0.6688, 0.6501], ["O", 0.2696, 0.0987, 0.2317], ["O", 0.839, 0.0981, 0.5668], ["O", 0.737, 0.6452, 0.2242], ["O", 0.1266, 0.3272, 0.5832], ["O", 0.0053, 0.1956, 0.6922]]}, "structure_after_r2scan": {"lattice_angstrom": [[12.252, 0.498, -0.248], [0.498, 11.584, -0.354], [-0.248, -0.354, 11.333]], "sites_fractional": [["P", 0.3537, 0.0809, 0.336], ["O", 0.1396, 0.2512, 0.81], ["P", 0.0587, 0.45, 0.0437], ["O", 0.8588, 0.6133, 0.6286], ["P", 0.118, 0.2297, 0.6752], ["O", 0.551, 0.4746, 0.4463], ["O", 0.1596, 0.4169, 0.9608], ["P", 0.6159, 0.5956, 0.1489], ["O", 0.9854, 0.8647, 0.4752], ["O", 0.5541, 0.7498, 0.8186], ["Ta", 0.921, 0.7406, 0.5425], ["O", 0.89, 0.2499, 0.8559], ["O", 0.5041, 0.7483, 0.3374], ["O", 0.8505, 0.6934, 0.3895], ["O", 0.1142, 0.4483, 0.3897], ["O", 0.7583, 0.9075, 0.2859], ["O", 0.6805, 0.7821, 0.006], ["P", 0.2033, 0.0334, 0.5177], ["O", 0.7077, 0.6037, 0.8615], ["O", 0.2629, 0.8007, 0.9057], ["O", 0.1881, 0.1132, 0.6374], ["P", 0.6468, 0.5027, 0.9133], ["O", 0.5716, 0.9583, 0.1783], ["P", 0.7253, 0.8867, 0.7027], ["P", 0.1641, 0.3971, 0.2737], ["O", 0.1788, 0.9114, 0.076], ["Ta", 0.2478, 0.0604, 0.0635], ["O", 0.3658, 0.8962, 0.7577], ["O", 0.9095, 0.8396, 0.1421], ["O", 0.6449, 0.4576, 0.6482], ["O", 0.4563, 0.8622, 0.5248], ["O", 0.3275, 0.3288, 0.8508], ["O", 0.0103, 0.3279, 0.0573], ["O", 0.7688, 0.9999, 0.7512], ["P", 0.2588, 0.902, 0.8201], ["O", 0.7488, 0.794, 0.7991], ["O", 0.8797, 0.5091, 0.2491], ["Ta", 0.7529, 0.2021, 0.2188], ["P", 0.6427, 0.4548, 0.3552], ["O", 0.5521, 0.6528, 0.5905], ["O", 0.0491, 0.6404, 0.5303], ["O", 0.7613, 0.252, 0.6913], ["P", 0.0397, 0.9301, 0.379], ["P", 0.0408, 0.8781, 0.7811], ["O", 0.6947, 0.3343, 0.341], ["P", 0.9252, 0.4985, 0.6542], ["O", 0.7281, 0.5415, 0.3995], ["O", 0.0986, 0.2826, 0.253], ["P", 0.2293, 0.3049, 0.9075], ["O", 0.9389, 0.9935, 0.3119], ["O", 0.2197, 0.0164, 0.8777], ["O", 0.0371, 0.5159, 0.7148], ["O", 0.3866, 0.9437, 0.3383], ["O", 0.9913, 0.0013, 0.7745], ["P", 0.8063, 0.5968, 0.3073], ["O", 0.6024, 0.8988, 0.6784], ["O", 0.6807, 0.5146, 0.0513], ["O", 0.856, 0.4357, 0.7393], ["O", 0.3811, 0.0142, 0.0402], ["O", 0.2323, 0.2198, 0.0057], ["Ta", 0.4778, 0.7937, 0.6714], ["O", 0.1605, 0.8683, 0.7304], ["O", 0.7232, 0.3898, 0.8788], ["O", 0.8133, 0.0488, 0.1482], ["P", 0.3238, 0.5688, 0.619], ["P", 0.555, 0.5191, 0.5856], ["O", 0.4448, 0.1528, 0.3466], ["O", 0.7838, 0.8362, 0.5931], ["O", 0.6715, 0.1058, 0.3157], ["O", 0.6793, 0.2492, 0.0979], ["O", 0.9048, 0.2468, 0.2104], ["P", 0.6401, 0.9812, 0.2828], ["O", 0.1567, 0.6897, 0.0452], ["P", 0.4857, 0.8643, 0.3918], ["P", 0.0166, 0.2361, 0.1545], ["O", 0.5894, 0.4967, 0.2373], ["P", 0.1634, 0.8016, 0.9999], ["O", 0.5204, 0.6623, 0.1061], ["P", 0.6685, 0.739, 0.8846], ["O", 0.0587, 0.1207, 0.1061], ["O", 0.5891, 0.9402, 0.4009], ["O", 0.2399, 0.5233, 0.6955], ["Ta", 0.1239, 0.4921, 0.5583], ["O", 0.2451, 0.9163, 0.5398], ["O", 0.2816, 0.3725, 0.2702], ["Ta", 0.8725, 0.1114, 0.6959], ["O", 0.9773, 0.7937, 0.7065], ["O", 0.0851, 0.0428, 0.4535], ["O", 0.2776, 0.1079, 0.4504], ["O", 0.9781, 0.5341, 0.9961], ["O", 0.0568, 0.8401, 0.9098], ["O", 0.1113, 0.477, 0.1717], ["O", 0.4361, 0.4896, 0.6181], ["P", 0.8087, 0.3293, 0.7929], ["O", 0.9575, 0.4325, 0.5392], ["O", 0.1224, 0.8633, 0.3108], ["P", 0.8576, 0.9383, 0.2086], ["O", 0.2653, 0.556, 0.4978], ["O", 0.5321, 0.4993, 0.881], ["O", 0.3546, 0.6899, 0.6602], ["O", 0.2665, 0.0902, 0.2357], ["O", 0.8567, 0.0666, 0.5503], ["O", 0.7123, 0.6556, 0.2223], ["O", 0.1551, 0.3235, 0.603], ["O", 0.9997, 0.2067, 0.6556]]}, "run_times": ["r²SCAN and HSE06 on the channel's crystal in our DFT code (8 atoms): 8 s on 16 vCPUs (Intel Xeon).", "melt, quench and vibrations of the glass with PET-MAD, 6 runs (105 atoms): 1,913 to 1,965 s each on 4 vCPUs (AMD EPYC).", "r²SCAN relaxation of the glass in our DFT code, 6 runs (105 atoms): 298 to 914 s each on 16 vCPUs (AMD EPYC, Intel Xeon).", "levels of the glass in our DFT code, once with HSE06 and twice with dielectric-dependent PBE0, 6 runs (105 atoms): 235 to 437 s each on 16 vCPUs (AMD EPYC, Intel Xeon).", "melt and quench of the insulator on the channel with PET-MAD, 10 runs (285 atoms): 1,349 to 1,845 s each on 16 vCPUs (AMD EPYC).", "r²SCAN relaxation of the stack in our DFT code, 10 runs (381 atoms): 317 to 1,799 s each on 16 vCPUs (Intel Xeon)."]}